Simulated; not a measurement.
{"formula": "K4AsBr", "space_group": "I4_1/amd", "property": "band gap", "method": {"name": "HSE06, without phonons or spin–orbit coupling, but for the values that name the coupling", "program": "dft", "known_error": "In our tests on 27 semiconductors to which it gave under 1 eV, HSE06 missed the measured gap by 0.2 eV on average."}, "notes": ["Coordinates of k are in the reciprocal axes of the conventional cell."], "structure": {"origin_choice": 2, "cell": {"a": 7.785, "c": 15.768}, "sites": [["K", "16f", 0.2329, 0, 0], ["As", "4a", 0, 0.75, 0.125], ["Br", "4b", 0, 0.25, 0.375]], "relaxed_in": "r²SCAN+rVV10", "starting_structure": "a calculated one from the Alexandria database"}, "values": {"band_gap_eV": 0.71, "gap_type": "indirect", "valence_top_at": "zone-boundary point k = (0, 0, 1)", "conduction_bottom_at": "Γ", "least_direct_gap_eV": 0.83, "least_direct_gap_at": "Γ", "band_gap_with_spin_orbit_eV": 0.7}, "ground_state": {"method": "r²SCAN+rVV10", "program": "dft", "energy_above_hull_meV_per_atom": 34, "band_gap_eV": 0.41, "magnetic_order": "none"}, "notes_on_the_results": {"notes": ["The gap with spin–orbit coupling is HSE06's, less the 0.01 eV that the coupling takes from the gap in r²SCAN on this structure."]}, "run_times": {"this_property": ["HSE06 single point with band energies (12 atoms, 32 k-points, bands at 4 k-points): 36 s on 16 vCPUs (Intel Xeon).", "r²SCAN single point, 2 runs (12 atoms): 5 s (16 k-points) and 9 s (75 k-points) on 4 vCPUs (Intel Xeon).", "r²SCAN single point with band energies (12 atoms, 75 k-points, bands at 50 k-points): 20 s on 16 vCPUs (Intel Xeon).", "r²SCAN single point with band energies (12 atoms, 75 k-points, bands at 13 k-points): 15 s on 4 vCPUs (Intel Xeon).", "r²SCAN+SOC single point with band energies (12 atoms, 32 k-points, with a search for the band edges over many further k-points): 14 s on 16 vCPUs (Intel Xeon).", "Together these used 21 vCPU-minutes.", "Of these, the runs added for a study of the band edges with spin–orbit coupling (methods run: r²SCAN, r²SCAN+SOC) used 11 vCPU-minutes.", "A calculation may also rest on runs that weren't added for it."]}}